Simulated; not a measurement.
{"formula": "Sr2LaSbO6", "space_group": "P2_1/c", "property": "Bader charges", "method": {"name": "r²SCAN, with Bader's analysis of the density", "program": "our DFT code", "known_error": "In our tests on over 100 crystals, our DFT code's and VASP's mean charges of an element differed by 0.01 e in the median, and by about 0.3 e at most, in perchlorates, where our DFT code's match a calculation with all the electrons."}, "notes": ["A Bader charge is not an oxidation state: in a salt it's usually smaller, and in an alloy it also counts how the atoms share the space.", "Our own script averages the atoms' charges, and gives any maximum of the density on a bond between two like atoms of a non-metal or metalloid to those atoms.", "The values leave out spin–orbit coupling.", "The remaining notes are on the crystal's structure and ground state.", "The gap in r²SCAN is typically 20 to 30% too narrow, by our tests."], "caution": "The crystal's structure or ground state is in some doubt; see the notes after the results.", "structure": {"cell": {"a": 5.907, "b": 6.055, "c": 10.265, "beta": 124.68}, "sites": [["Sr", "4e", 0.2619, 0.0444, 0.7494], ["La", "2a", 0, 0, 0], ["Sb", "2d", 0.5, 0, 0.5], ["O", "4e", 0.1792, 0.0367, 0.2742], ["O", "4e", 0.2746, 0.6858, 0.0464], ["O", "4e", 0.3758, 0.2289, 0.0556]], "relaxed_in": "r²SCAN", "starting_structure": "a calculated one from the Materials Project"}, "values": {"mean_charges_e": {"Sr": 1.62, "La": 2.11, "Sb": 3.02, "O": -1.4}, "mean_basin_volumes_Å3": {"Sr": 17.1, "La": 18.0, "Sb": 9.0, "O": 15.0}}, "ground_state": {"method": "r²SCAN", "program": "our DFT code", "energy_above_hull_meV_per_atom": 0, "magnetic_order": "none"}, "notes_on_the_results": {"notes": ["The remaining notes are on the crystal's structure and ground state.", "Learned potentials relaxed some other structures of this formula and put them higher, and DFT didn't calculate them, so one may still be lower."]}, "run_times": {"this_property": ["Our DFT code, r²SCAN single point with Bader charges (20 atoms, 140 k-points): 9 s on 16 vCPUs (AMD EPYC)."]}}